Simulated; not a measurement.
{"formula": "Ba2Ca3Bi4", "space_group": "P2_1/c", "property": "refractive index and optical absorption", "method": {"name": "r²SCAN+rVV10 by independent particles, moved to HSE06's gap, without excitons, local fields, phonons or spin–orbit coupling", "program": "dft", "known_error": "In our test on PbTe, whose gap spin–orbit coupling nearly closes, this method falsely made it a solar cell of 28% efficiency."}, "notes": ["If p, d or f levels of Bi form a band edge, spin–orbit coupling mixes them, which can brighten a weak or forbidden transition, though not one that parity forbids, and can shrink the spread between polarisations.", "The onsets share the error of HSE06's gap. In our tests on 56 compounds of Tl, Pb or Bi, HSE06 without spin–orbit coupling missed the measured gap by 0.5 eV on average, and was usually too wide.", "Coordinates of k are in the reciprocal axes of the conventional cell.", "The remaining notes are on the crystal's structure and ground state.", "The ground state's two gaps alone don't show whether spin–orbit coupling has inverted the bands.", "Without spin–orbit coupling, the gap in r²SCAN+rVV10 of a compound of Pb, Bi or Po can be far wider than the real one, as it is in PbTe and Bi₂Te₃.", "With spin–orbit coupling a gap in r²SCAN+rVV10 is usually too narrow, unless the bands are inverted, so it needn't be nearer the real one than the gap without."], "caution": "Some of these results are doubtful; see the notes after them.", "structure": {"cell": {"a": 8.363, "b": 9.279, "c": 8.704, "beta": 108.44}, "sites": [["Ba", "4e", 0.305, 0.1789, 0.445], ["Ca", "2a", 0, 0, 0], ["Ca", "4e", 0.2331, 0.64, 0.2166], ["Bi", "4e", 0.0165, 0.6469, 0.8401], ["Bi", "4e", 0.4138, 0.5404, 0.6326]], "relaxed_in": "r²SCAN+rVV10", "starting_structure": "a calculated one from the Alexandria database"}, "values": {"refractive_index_at_long_wavelengths": 3.67, "electronic_permittivity": 13.5, "refractive_index_at_589_nm": 3.5, "refractive_index_at_589_nm_by_polarisation": {"at 27° from a": 3.23, "at 46° from c": 3.74, "along b": 3.89}, "birefringence_at_long_wavelengths": 0.621, "birefringence_at_589_nm": 0.652, "abbe_number": null, "onset_of_direct_absorption_at_1_per_μm_eV": 0.88, "onset_above_band_gap_eV": 0.32, "onset_of_direct_absorption_at_10_per_μm_eV": 1.26, "direct_absorption_at_589_nm_per_μm": 48, "efficiency_of_an_ideal_solar_cell_0.5_μm_thick_by_direct_absorption_percent": 14.1}, "ground_state": {"method": "r²SCAN+rVV10", "program": "dft", "energy_above_hull_meV_per_atom": 0, "magnetic_order": "none"}, "notes_on_the_results": {"notes": ["Spin–orbit coupling takes much of HSE06's least direct gap, so this spectrum, which lacks it, may be far from the real one.", "Every transition is moved up by 0.24 eV, which makes the least direct gap 0.82 eV, as in HSE06. The band gap in HSE06 is 0.56 eV, and without phonons nothing is absorbed between the two.", "The transition across r²SCAN+rVV10's least direct gap, at the zone-boundary point k = (0.5, 0, 0), is weak: its Kane energy 2|p|²/m is 0.01 eV, as a mean over polarisations. The first transition at that point whose mean Kane energy is 1 eV or more lies 0.97 eV higher.", "Some polarisation reaches 1 per μm at 0.86 eV, and at 0.96 eV all of them do, a spread of 0.10 eV. The first polarisation lies along b and the last nearly perpendicular to the ab plane, 90° apart.", "Up to 8 eV, the mean ε₂, smoothed, has peaks of 17 at 2.0 eV, 13 at 2.9 eV and 13 at 3.6 eV.", "Light of 589 nm lies above the direct gap, so the index there is the real part of a complex one, which we haven't tested and which can change fast with the wavelength. The mean index doesn't rise from 656 nm to 486, where it is 4.42 and 3.45, so it has no Abbe number.", "Sunlight (AM1.5G) offers 64.2 mA/cm² above the band gap of 0.56 eV, of which a film 500 nm thick on a mirror, with no reflection at its front, absorbs 52.1 by direct transitions. With only the radiative loss of a perfect absorber with that gap, a film's efficiency would be 14.1%.", "Spin–orbit coupling, which is left out, narrows the least direct gap by 0.38 eV, and may move the onsets by as much. A solar cell's efficiency could be far from this one.", "Spin–orbit coupling may invert these bands, which would make this spectrum's edge false."]}, "run_times": {"this_property": ["HSE06 single point with band energies (18 atoms, 24 k-points, bands at 6 k-points): 49 s on 32 vCPUs (AMD EPYC).", "r²SCAN+rVV10 single point with independent-particle optics, 2 runs (18 atoms, 48 k-points): 37 s (1 k-point for the optics, 81 empty bands) and 29 min (159 empty bands) on 16 vCPUs (AMD EPYC).", "Together these used 8.2 vCPU-hours."]}}